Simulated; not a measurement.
{"formula": "HfTiIr2As2", "space_group": "Pm", "property": "Mössbauer parameters", "of": {"nucleus": "193Ir"}, "method": {"name": "r²SCAN", "program": "dft", "known_error": "These runs use's own PAW data, which differ from the ground state's."}, "notes": ["Spin–orbit coupling is left out, which can move the gradients at and beside Hf and Ir. In our tests it moved some heavy elements' by next to nothing, and Bi's in Bi₂Se₃ by over half.", "Where the asymmetry is near 1, the signs and Vzz's axis say little.", "The remaining notes are on the crystal's structure and ground state.", "The ground state's band edges weren't searched for again with spin–orbit coupling, so its gap with that may be too wide. The ground state's two gaps alone don't show whether spin–orbit coupling has inverted the bands.", "With spin–orbit coupling a gap in r²SCAN is usually too narrow, unless the bands are inverted, so it needn't be nearer the real one than the gap without."], "caution": "The crystal's structure or ground state is in some doubt; see the notes after the results.", "values": {"sites": {"Ir1": {"isomer_shift_mm_per_s": 0.52, "quadrupole_splitting_mm_per_s": -0.18, "Vzz_1e21_V_per_m2": -1.12, "asymmetry": 0.36, "Vzz_axis": "along its bonds to As and Hf"}, "Ir2": {"isomer_shift_mm_per_s": 0.53, "quadrupole_splitting_mm_per_s": -1.22, "Vzz_1e21_V_per_m2": -7.92, "asymmetry": 0.0, "Vzz_axis": "along its bonds to As and Hf"}, "Ir3": {"isomer_shift_mm_per_s": 0.39, "quadrupole_splitting_mm_per_s": -1.78, "Vzz_1e21_V_per_m2": -10.4, "asymmetry": 0.84, "Vzz_axis": "along a"}, "Ir4": {"isomer_shift_mm_per_s": 0.46, "quadrupole_splitting_mm_per_s": -1.25, "Vzz_1e21_V_per_m2": -8.11, "asymmetry": 0.07, "Vzz_axis": "along its bonds to As and Hf"}, "Ir5": {"isomer_shift_mm_per_s": 0.44, "quadrupole_splitting_mm_per_s": -1.76, "Vzz_1e21_V_per_m2": -10.2, "asymmetry": 0.86, "Vzz_axis": "along b"}, "Ir6": {"isomer_shift_mm_per_s": 0.56, "quadrupole_splitting_mm_per_s": 1.61, "Vzz_1e21_V_per_m2": 10.4, "asymmetry": 0.16, "Vzz_axis": "along its bonds to As and Ti"}, "Ir7": {"isomer_shift_mm_per_s": 0.52, "quadrupole_splitting_mm_per_s": -1.84, "Vzz_1e21_V_per_m2": -10.7, "asymmetry": 0.85, "Vzz_axis": "along b"}, "Ir8": {"isomer_shift_mm_per_s": 0.41, "quadrupole_splitting_mm_per_s": -1.16, "Vzz_1e21_V_per_m2": -7.54, "asymmetry": 0.06, "Vzz_axis": "along its bonds to As and Hf"}}, "mean_isomer_shift_mm_per_s": 0.48}, "structure": {"cell": {"a": 8.488, "b": 4.245, "c": 12.725, "beta": 109.46}, "sites": [["Hf", "1a", 0, 0, 0], ["Hf", "1a", 0.2513, 0, 0.4964], ["Hf", "1a", 0.5029, 0, 0.9988], ["Hf", "1b", 0.1235, 0.5, 0.746], ["Ti", "1a", 0.7471, 0, 0.4947], ["Ti", "1b", 0.3776, 0.5, 0.2488], ["Ti", "1b", 0.6259, 0.5, 0.7447], ["Ti", "1b", 0.875, 0.5, 0.2501], ["Ir", "1a", 0.1875, 0, 0.8736], ["Ir", "1a", 0.442, 0, 0.3694], ["Ir", "1a", 0.6865, 0, 0.8666], ["Ir", "1a", 0.9314, 0, 0.3714], ["Ir", "1b", 0.0656, 0.5, 0.1306], ["Ir", "1b", 0.3212, 0.5, 0.6243], ["Ir", "1b", 0.5674, 0.5, 0.1288], ["Ir", "1b", 0.8047, 0.5, 0.6169], ["As", "1a", 0.1262, 0, 0.2507], ["As", "1a", 0.3776, 0, 0.7474], ["As", "1a", 0.6267, 0, 0.2486], ["As", "1a", 0.871, 0, 0.7428], ["As", "1b", 0.2522, 0.5, 0.0022], ["As", "1b", 0.5006, 0.5, 0.4936], ["As", "1b", 0.7512, 0.5, 0.9977], ["As", "1b", 0.9971, 0.5, 0.4958]], "relaxed_in": "r²SCAN", "starting_structure": "a calculated one from the Open Quantum Materials Database"}, "ground_state": {"method": "r²SCAN", "program": "dft", "energy_above_hull_meV_per_atom": 9, "magnetic_order": "none"}, "notes_on_the_results": {"notes": ["The parameters are for atoms at rest. Velocities are for the γ ray of 73 keV. The splitting has the sign of eQVzz, for the ground level's tabulated quadrupole moment Q of +751 mb (Stone, IAEA, INDC(NDS)-0833, 2021). A site's number counts its element's sites in the structure's order.", "By Löwdin's projections in the DFT code, Ir3's d orbitals hold 8.10 electrons, and dxy + dx²−y² − (dxz + dyz)/2 − dz² is −0.02, with z along the axis of Vzz; Ir6's d orbitals hold 8.08 electrons, and dxy + dx²−y² − (dxz + dyz)/2 − dz² is +0.02, with z along the axis of Vzz; Ir7's d orbitals hold 8.09 electrons, and dxy + dx²−y² − (dxz + dyz)/2 − dz² is −0.02, with z along the axis of Vzz. These counts move charge from anions to cations, so they compare only between sites with like neighbours, and to about 0.03 electron. A positive imbalance makes Vzz more positive, but uneven p orbitals, which aren't counted, often outweigh it.", "The isomer shift is against Ir metal, from the density at the nucleus by a straight line that is fitted to the measured shifts of 7 sites. So few sites make the known error itself unsure, and five of them are complex ions, which we calculated in salts of our own choice.", "The remaining notes are on the crystal's structure and ground state.", "In r²SCAN, a gap as narrow as this crystal's is often half the real one, or less."]}, "run_times": {"this_property": ["r²SCAN single point with electric field gradients (24 atoms, 100 k-points): 4.8 min on 4 vCPUs (Intel Xeon).", "r²SCAN single point (24 atoms, 100 k-points): 2.2 min on 16 vCPUs (Intel Xeon).", "Together these used 54 vCPU-minutes."]}}